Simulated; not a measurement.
{"formula": "CaN2", "space_group": "I4/mmm", "property": "shifts of the vibrations at Γ with pressure", "method": {"name": "harmonic modes at Γ, from force constants by displacements in r²SCAN, in cells with 2% less and more volume, with the shape and atoms relaxed, in the same magnetic order", "program": "The DFT code, with our own scripts for the modes and their slopes", "known_error": "In our only test on a metal, Sb, the slope was nearly twice the measured one, while in 14 insulators without moments, half of 62 measured slopes, all under 10 cm⁻¹ per GPa, were met within 0.4."}, "notes": ["A Grüneisen parameter is −d ln ν/d ln V, and a slope is that times the frequency over the bulk modulus, both at zero pressure and 0 K.", "In our tests on 20 non-magnetic metals in r²SCAN, 1.5 times the k-points along each axis changed the highest line's Grüneisen parameter by 3% or less in 18, and by 10 and 14% in the other two.", "In our tests, two codes' Grüneisen parameters differed by up to 0.15 for lines above 170 cm⁻¹, and mostly by up to 0.4 for those from 90 to 150, and none under 90 was compared.", "The k-points can move a metal's low modes far: in our tests a denser mesh raised one by half in one metal, and made a large imaginary one real in another."], "caution": "Some of these results are doubtful; see the notes after them.", "values": {"highest_mode_slope_cm-1_per_GPa": 4.2, "highest_mode_gruneisen_parameter": 0.22, "least_gruneisen_parameter_of_modes_from_50_cm-1": 0.22, "modes": [{"frequency_cm-1": 246, "symmetry": "Eu", "allowed_in": "infrared", "gruneisen_parameter": 3.07, "slope_cm-1_per_GPa": 9.2, "kinetic_energy_and_motion": "N 59%, Ca 41%; shifts N₂ groups"}, {"frequency_cm-1": 274, "symmetry": "Eg", "allowed_in": "Raman", "gruneisen_parameter": 2.29, "slope_cm-1_per_GPa": 7.6, "kinetic_energy_and_motion": "N 100%; turns N₂ groups"}, {"frequency_cm-1": 337, "symmetry": "A2u", "allowed_in": "infrared", "gruneisen_parameter": 1.64, "slope_cm-1_per_GPa": 6.7, "kinetic_energy_and_motion": "N 59%, Ca 41%; shifts N₂ groups"}, {"frequency_cm-1": 1525, "symmetry": "A1g", "allowed_in": "Raman", "gruneisen_parameter": 0.22, "slope_cm-1_per_GPa": 4.2, "kinetic_energy_and_motion": "N 100%; stretches N–N"}], "bulk_modulus_GPa": 82, "percent_change_of_axes_for_1_percent_of_volume": {"a": 0.41, "c": 0.18}}, "measured": ["Measured: bulk modulus 89 GPa (298 K, synchrotron powder XRD in a diamond-anvil cell)."], "structure": {"cell": {"a": 3.603, "c": 5.96}, "sites": [["Ca", "2a", 0, 0, 0], ["N", "4e", 0, 0, 0.3943]], "relaxed_in": "r²SCAN", "starting_structure": "a calculated one from the Materials Project"}, "ground_state": {"method": "r²SCAN", "program": "dft", "energy_above_hull_meV_per_atom": 0, "magnetic_order": "antiferromagnetic"}, "notes_on_the_results": {"notes": ["If it's really a metal, free electrons largely hide the infrared lines.", "A separate calculation of its harmonic spectrum, by frozen waves, found no imaginary mode at its own wavevectors.", "The remaining notes are on the crystal's structure and ground state.", "Only some starts reach its moments, and DFT often gives such a metal moments that the real one lacks, so this one's may not be real.", "The ground state's bands, in r²SCAN, touch or overlap only slightly, and that functional can close a real gap."]}, "run_times": {"this_property": ["r²SCAN relaxation in a fixed cell, 5 runs (6 atoms, 1,210 k-points, spin-polarised): from 5 s (3 steps) to 11 s (4 steps) on 16 vCPUs (AMD EPYC), summing to 35 s.", "r²SCAN finite-difference Γ-point phonons with their ground state, 3 runs (6 atoms, 1,210 k-points, spin-polarised): 3.2 to 4.2 min each on 16 vCPUs (Intel Xeon), summing to 11 min.", "Together these used 3.1 vCPU-hours."]}}